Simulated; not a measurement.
{"formula": "ZnTe", "space_group": "F-43m", "property": "the electronic and static permittivities, Born charges and optical vibrations at Γ", "method": {"name": "the dielectric response, starting from the crystal as relaxed in r²SCAN0", "program": "our DFT code", "run_in": "r²SCAN0", "by_quantity": ["birefringence: r²SCAN0, of the electrons alone, at long wavelengths; in size", "refractive index: r²SCAN0, of the electrons alone, at long wavelengths"], "in_general": "Perturbation theory gives the electronic permittivity and, except in most magnets, the Born charges. Where it can't take the ground state's functional, another stands in. Harmonic vibrations give the ions' part. Against measurements, r²SCAN's electronic permittivity was typically 5% off (HSE06's 2%), at worst 31% high or 66% low, and the top frequency 3%. Across 120 crystals, r²SCAN's static permittivity was typically 4% off below 20, and 21% above. Our DFT code gives the electrons' response and force constants. A repeat uses VASP. Our own scripts take slopes where runs give only forces or Berry phases, impose symmetry and sum rules, find the modes, and apply Gonze and Lee's formulas.", "caveats": ["Our DFT code calculated the response to a field and the vibrations at Γ by perturbation theory in r²SCAN0, for the relaxed crystal. The field's k-mesh was a little too coarse. So the response is corrected by two thirds of the change that r²SCAN shows from that mesh to a converged one, since HSE06's electronic permittivity changed by about that share in our tests."]}, "values": {"electronic_permittivity": 6.9, "static_permittivity": 9.5, "refractive_index": 2.627, "birefringence": 0, "lowest_optical_vibration_at_Γ_in_cm⁻¹": 179, "highest_vibration_at_Γ_without_the_longitudinal_shift_in_cm⁻¹": 179, "highest_vibration_at_Γ_with_the_longitudinal_shift_in_cm⁻¹": 210}, "structure": {"cell": {"a": 6.109}, "sites": [["Zn", "4a", 0, 0, 0], ["Te", "4c", 0.25, 0.25, 0.25]], "relaxed_in": "r²SCAN0", "starting_structure": "a measured one from the Crystallography Open Database"}, "notes_on_the_results": {"notes": ["Our DFT code calculated the response to a field and the vibrations at Γ by perturbation theory in r²SCAN0, for the relaxed crystal. The field's k-mesh was a little too coarse. So the response is corrected by two thirds of the change that r²SCAN shows from that mesh to a converged one, since HSE06's electronic permittivity changed by about that share in our tests. Uncorrected, its mean is 6.77.", "Electronic permittivity ε∞, with the ions held: 6.90. Well below the gap and above the vibrations, the mean gives a refractive index of 2.627.", "Born charges in e, as means over directions: Zn +2.06, Te −2.06.", "Static permittivity, with the ions free and the cell held: 9.55. The ions' part comes from the vibration at 179 cm⁻¹, whose kinetic energy is 66% Zn and 34% Te.", "Optical vibrations at Γ, without the longitudinal shift, in cm⁻¹: 179* (×3). Those marked * are infrared-active. With the field that a long polar wave brings, the highest frequency in any direction is 210 cm⁻¹."]}, "run_times": {"this_calculation": ["Our DFT code, r²SCAN0 DFPT Γ-point phonons with their ground state (2 atoms, 7×7×7 k-mesh): 56 s on 16 vCPUs (Intel Xeon).", "Our DFT code, r²SCAN0 single point (2 atoms, 4×4×4 k-mesh): 4 s on 16 vCPUs (Intel Xeon).", "Our DFT code, r²SCAN0 DFPT permittivity and Born charges with their ground state, 2 runs (2 atoms): 9 s (4×4×4 k-mesh) and 41 s (7×7×7 k-mesh) on 16 vCPUs (Intel Xeon).", "Our DFT code, r²SCAN DFPT permittivity and Born charges with their ground state, 2 runs (2 atoms, 7×7×7 k-mesh): 9 s and 29 s (8×8×8 k-mesh for the field's response in a reduced basis) on 4 vCPUs (Intel Xeon).", "Together these used 32 vCPU-minutes."]}}